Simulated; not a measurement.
{"formula": "YbNiSi2", "space_group": "Cmcm", "property": "electric field gradients and quadrupole couplings", "method": {"name": "r²SCAN", "program": "our DFT code", "known_error": "In our tests on 74 crystals, 83 quadrupole couplings of various elements lay typically 10% from the measured ones, and within 25% four times in five, though small ones can be far off."}, "notes": ["The gradients are for atoms at rest. Vzz is the tensor's principal value of largest size. A coupling is the size of eQVzz/h, for the isotope's tabulated quadrupole moment Q (Stone, IAEA, INDC(NDS)-0833, 2021). A site's number counts its element's sites in the structure's order.", "Spin–orbit coupling is left out, which can move the gradients at and beside Yb. In our tests it moved some heavy elements' by next to nothing, and Bi's in Bi₂Se₃ by over half.", "The gradient at Ni is less sure than the known error says. In our repeats of gradients over 0.3 × 10²¹ V/m² that passed our other checks, our DFT code's and VASP's sizes differed by over a quarter at 17 of 48 sites of Ni and 12 of 44 of Ir, against 4% of all others.", "The remaining notes are on the crystal's structure and ground state.", "r²SCAN binds trivalent Yb too weakly, by about 0.6 eV for each Yb atom beyond its usual error, and divalent YbCl₂ by 0.4, in our tests against measurement. It also puts Yb's filled 4f levels too high, which narrows the gap of a compound of divalent Yb or closes it."], "caution": "Some of these results are doubtful; see the notes after them.", "values": {"sites": {"Yb": {"Vzz_1e21_V_per_m2": null}, "Ni": {"Vzz_1e21_V_per_m2": 0.65, "asymmetry": 0.07, "Vzz_axis": "along a", "isotope": "61Ni", "quadrupole_coupling_size_MHz": 2.56, "highest_NQR_line_MHz": 1.28}, "Si1": {"Vzz_1e21_V_per_m2": 1.79, "asymmetry": 0.8}, "Si2": {"Vzz_1e21_V_per_m2": -3.25, "asymmetry": 0.26}}}, "structure": {"cell": {"a": 3.994, "b": 16.379, "c": 3.91}, "sites": [["Yb", "4c", 0, 0.1072, 0.25], ["Ni", "4c", 0, 0.3223, 0.25], ["Si", "4c", 0, 0.459, 0.25], ["Si", "4c", 0, 0.7506, 0.25]], "relaxed_in": "r²SCAN", "starting_structure": "a calculated one from the Materials Project"}, "ground_state": {"method": "r²SCAN", "program": "our DFT code", "energy_above_hull_meV_per_atom": 0, "magnetic_order": "none"}, "notes_on_the_results": {"notes": ["In 10²¹ V/m², Vzz comes out as +9.27 (asymmetry 0.14) at Yb. That isn't given as a value, since the f shell may be partly filled, and this calculation can't be relied on for which of its orbitals are filled.", "By Löwdin's projections, Ni's d orbitals hold 8.87 electrons, and dxy + dx²−y² − (dxz + dyz)/2 − dz² is +0.02, with z along the axis of Vzz. These counts move charge from anions to cations, so they compare only between sites with like neighbours, and to about 0.03 electron. A positive imbalance makes Vzz more positive, but uneven p orbitals, which aren't counted, often outweigh it.", "At Si1 and Si2, a coarser mesh of k-points may change the gradient by up to a quarter, or by 0.04 × 10²¹ V/m² where it is small.", "Where the asymmetry is near 1, Vzz's sign and axis say little.", "The remaining notes are on the crystal's structure and ground state.", "Spin–orbit coupling takes the ground state's density of states at the Fermi level from 0.59 to 1.02 per eV per atom. So large a change may come from a sharp peak, and is then unreliable."]}, "run_times": {"this_property": ["Our DFT code, r²SCAN single point with electric field gradients, 2 runs (8 atoms): 19 s (1,408 k-points) and 30 s (3,264 k-points) on 16 vCPUs (AMD EPYC).", "Our DFT code, r²SCAN single point (8 atoms, 720 k-points): 41 s on 4 vCPUs (AMD EPYC).", "Together these used 16 vCPU-minutes."]}}